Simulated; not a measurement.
{"formula": "K3Mn2O8", "space_group": "C2/m", "property": "band gap", "method": {"name": "HSE06, without phonons or spin–orbit coupling", "program": "dft", "known_error": "In our tests on 44 magnetic insulators of 3d metals, HSE06 missed the measured gap, mostly an edge of absorption, by 0.7 eV on average, and was usually too wide."}, "notes": ["Those differ slightly, which adds to the error of any difference between the runs, and can by itself fail a check.", "The least direct gap is taken within one spin.", "HSE06's band edges were sought on its k-mesh, at points where the ground state's bands lie at or near their edges, and where its own levels pointed to a narrower gap. So a place that symmetry doesn't fix is usually taken from those bands, and is only rough.", "HSE06 can hold up moments and open a false gap in a compound that is really a metal, as many with one d electron or a mixed valence are.", "Coordinates of k are in the reciprocal axes of the conventional cell.", "The remaining notes are on the crystal's structure and ground state.", "r²SCAN+U can choose the wrong magnetic order, or give one to a crystal that really has none."], "caution": "The crystal's structure or ground state is in some doubt; see the notes after the results.", "values": {"band_gap_eV": 0.18, "gap_type": "indirect", "valence_top_at": "zone-boundary point k = (1, 0, −0.5)", "conduction_bottom_at": "near k = (0, 0.34, 0.5)", "least_direct_gap_eV": 0.33, "least_direct_gap_at": "zone-boundary point k = (0.5, 0.5, −0.5)", "sizes_of_the_largest_moments_within_atomic_spheres_μB": {"Mn": 0.51}}, "structure": {"cell": {"a": 9.91, "b": 5.726, "c": 7.779, "beta": 114.91}, "sites": [["K", "2a", 0, 0, 0], ["K", "4i", 0.2041, 0, 0.6108], ["Mn", "4i", 0.4084, 0, 0.2231], ["O", "4i", 0.28, 0, 0.3003], ["O", "4i", 0.3316, 0, 0.9948], ["O", "8j", 0.0115, 0.2703, 0.3015]], "relaxed_in": "r²SCAN+U (U = 1.7 eV on Mn)", "starting_structure": "a calculated one from the Materials Project"}, "ground_state": {"method": "r²SCAN+U", "program": "dft", "energy_above_hull_meV_per_atom": 41, "band_gap_eV": 0.0, "magnetic_order": "ferromagnetic", "kind_of_order_is_decided_in_this_method": false}, "notes_on_the_results": {"notes": ["Both edges belong to the majority spin.", "The remaining notes are on the crystal's structure and ground state.", "The crystal's structure is within 0.1 Å of space group R-3m.", "The crystal's relaxation began in space group P2_1/m with 26 atoms in the primitive cell, and ended within 0.03 Å of the higher symmetry of space group C2/m.", "The magnetic order is undecided, since the lowest states are too close to rank with confidence.", "The ground state's Fermi level lies about 0.3 eV above a gap of about 1.6 eV, with 1 electron between them for every 13 atoms.", "The crystal comes out as a metal with its U, which suits insulators: a U favours moments, and an order of charges or orbitals that would open a gap can be missed."]}, "run_times": {"this_property": ["HSE06 single point with band energies, 2 runs (13 atoms, 75 k-points, spin-polarised): 47 s (bands at 8 k-points) and 76 s (bands at 7 k-points) on 16 vCPUs.", "PBEsol+U single point, 2 runs (13 atoms, 15 k-points, spin-polarised): 5 to 10 s each on 4 vCPUs (Intel Xeon).", "PBEsol+U search for the lowest filling of the orbitals (13 atoms, 15 k-points, spin-polarised, light settings): 2.4 min on 4 vCPUs (Intel Xeon 6975P-C).", "HSE06 single point with band energies (13 atoms, 75 k-points, bands at 8 k-points, spin-polarised): 9.1 min on 16 vCPUs (Intel Xeon).", "Together these used 3.2 vCPU-hours."]}}